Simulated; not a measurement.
{"formula": "Hf4PTe5", "space_group": "C2/m", "property": "Bader charges", "method": {"name": "r²SCAN+rVV10, with Bader's analysis of the density", "program": "our DFT code", "known_error": "In our tests on over 100 crystals, our DFT code's and VASP's mean charges of an element differed by 0.01 e in the median, and by about 0.3 e at most, in perchlorates, where our DFT code's match a calculation with all the electrons."}, "notes": ["Sites are numbered by element in the order of the structure's list, and are given only where an element's atoms differ by 0.05 e or more.", "A Bader charge is not an oxidation state: in a salt it's usually smaller, and in an alloy it also counts how the atoms share the space.", "Our own script averages the atoms' charges, and gives any maximum of the density on a bond between two like atoms of a non-metal or metalloid to those atoms.", "Electrons between the atoms, as in an electride, count as an atom's unless the density has a maximum there.", "The values leave out spin–orbit coupling."], "structure": {"cell": {"a": 17.335, "b": 3.843, "c": 7.963, "beta": 102.46}, "sites": [["Hf", "4i", 0.149, 0, 0.0723], ["Hf", "4i", 0.4992, 0, 0.2169], ["P", "2a", 0, 0, 0], ["Te", "2c", 0, 0, 0.5], ["Te", "4i", 0.3287, 0, 0.1827], ["Te", "4i", 0.334, 0, 0.6589]], "relaxed_in": "r²SCAN+rVV10", "starting_structure": "a calculated one from the Alexandria database"}, "values": {"mean_charges_e": {"Hf": 1.71, "P": -2.11, "Te": -0.94}, "charges_of_unlike_sites_e": {"Te1": -0.99, "Te2": -0.99, "Te3": -0.88}, "mean_basin_volumes_Å3": {"Hf": 14.6, "P": 23.8, "Te": 35.3}}, "ground_state": {"method": "r²SCAN+rVV10", "program": "our DFT code", "energy_above_hull_meV_per_atom": 28, "magnetic_order": "none"}, "run_times": {"this_property": ["Our DFT code, r²SCAN+rVV10 single point with Bader charges (10 atoms, 405 k-points): 29 s on 16 vCPUs (AMD EPYC)."]}}